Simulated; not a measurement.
{"formula": "YPd2Ga3", "space_group": "P6/mmm", "property": "orbital make-up of the electronic states", "method": {"name": "r²SCAN, with Löwdin's projections of the states", "program": "our DFT code", "known_error": "In our tests on 61 crystals, our DFT code and VASP agreed within 0.05 eV on a centre and 1 point on a share nine times in ten, but another choice of orbitals often changes a share by 10 to 60% of itself, and typically moves a centre by 0.1 eV, or by 0.3 for an early metal's d and 0.7 for a metal's p."}, "notes": ["Our DFT code projects the states on free atoms' orbitals, made orthogonal by Löwdin's method, and our own script averages over energy, so counts and shares are approximate.", "A shell's centre is the mean energy of the middle 80% of its filled states, over all its element's atoms, and its marks are the means around their 10% and 90% points. Its count includes its share of the bonds, so a formally empty shell has one too.", "Energies are from the Fermi level, and states are counted down to −12 eV, or −17 for Y 4d, Ga 4s and Ga 4p. A shell may have gaps between its marks, so its centre is a mean and needn't be a level. Weight in a distant band can pull a mark far out, and the centre too.", "Densities of states are of both spins, and are converged to about 5%, except beside narrow peaks and in dips. Those at the Fermi level are averaged over about 0.1 eV, so beside a steep edge they take in its tail.", "The rest of the states lies in shells that aren't named, such as most elements' outer s, or in no orbital, as between the atoms. Most metals' empty p shells aren't projected on, so their neighbours' counts and shares take in part of that weight.", "The d shell of Y is wide enough to take in part of the neighbours' states, so its weight in the filled states and at the Fermi level can be too high."], "structure": {"cell": {"a": 5.308, "c": 4.245}, "sites": [["Y", "1a", 0, 0, 0], ["Pd", "2c", "1/3", "2/3", 0], ["Ga", "3g", 0.5, 0, 0.5]], "relaxed_in": "r²SCAN", "starting_structure": "a calculated one from the Alexandria database"}, "values": {"filled_shells": {"Y 4d": {"electrons_per_atom": 1.9, "centre_eV": -2.37, "lower_mark_eV": -6.6, "upper_mark_eV": -0.3}, "Pd 4d": {"electrons_per_atom": 9.3, "centre_eV": -3.63, "lower_mark_eV": -5.1, "upper_mark_eV": -2.0}, "Ga 4s": {"electrons_per_atom": 1.0, "centre_eV": -7.23, "lower_mark_eV": -10.1, "upper_mark_eV": -2.5}, "Ga 4p": {"electrons_per_atom": 2.3, "centre_eV": -3.62, "lower_mark_eV": -8.3, "upper_mark_eV": -0.6}}, "states_at_the_fermi_level_per_eV_per_atom": 0.32, "mean_states_per_eV_per_atom_in_ranges_from_the_fermi_level": {"−1.5 to 0 eV": 0.48, "−0.3 to 0 eV": 0.36, "0 to 0.3 eV": 0.3, "0 to 1.5 eV": 0.26}, "shares_at_the_fermi_level_percent": {"Ga 4p": 45, "Y 4d": 25, "Pd 4d": 20, "Ga 4s": 4, "the rest": 6}, "states_at_the_fermi_level_per_eV_per_atom_of_its_element": {"Y 4d": 0.49, "Pd 4d": 0.2, "Ga 4s": 0.024, "Ga 4p": 0.29}}, "ground_state": {"method": "r²SCAN", "program": "our DFT code", "energy_above_hull_meV_per_atom": 7, "magnetic_order": "none"}, "notes_on_the_results": {"notes": ["Within 1.5 eV of the Fermi level the density of states, per eV and atom and averaged over about 0.1 eV, is highest (0.66) at −0.60 eV. It stays above half of that from −1.73 to −0.03 eV, which reaches beyond those 1.5 eV. Within 1.5 eV of the Fermi level it is lowest (0.20) at +0.85 eV."]}, "run_times": {"this_property": ["Our DFT code, r²SCAN single point with density of states (6 atoms, 576 k-points, 3,136-point k-mesh for the density of states): 25 s on 4 vCPUs (AMD EPYC)."]}}